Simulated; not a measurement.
{"formula": "Ba6ZrO8", "space_group": "Fm-3m", "property": "Seebeck coefficient against doping and temperature", "of": {"carriers": "electrons"}, "method": {"name": "Boltzmann equation at a constant relaxation time, on HSE06's bands with spin–orbit coupling, as our own script fitted them to its levels and r²SCAN's", "program": "The DFT code and BoltzTraP2 26.3.1", "known_error": "In our only tests with gaps over 1 eV in r²SCAN, on three oxides and TiCoSb, whose gaps reach 2.2 eV, it fell short of all 14 measured coefficients, typically by a third."}, "notes": ["BoltzTraP2 interpolated the bands from 37 k-points that symmetry leaves distinct, and misses further points near the edges by about 2 meV.", "Each mass is that of one parabolic band with as many electrons and the same conductivity or Seebeck coefficient.", "While one sign of carrier conducts, the coefficient depends on how the relaxation time changes with energy, and not on its length. The second set of values has scattering in proportion to the density of states, which in doped crystals missed measurements by more, nearly always falling short, and sometimes had the wrong sign.", "Doping only moves the Fermi level in the static crystal's bands, which is crude at 10²¹ per cm³. Phonon drag and polarons are left out, and whether the crystal can be so doped or so heated isn't calculated.", "The remaining notes are on the crystal's structure and ground state.", "The gap in r²SCAN is typically 20 to 30% too narrow, by our tests."], "caution": "Some of these results are doubtful; see the notes after them.", "values": {"net_doping_per_cm3": [1e+18, 1e+19, 1e+20, 1e+21], "seebeck_coefficient_microvolt_per_K": {"300 K": [-452, -262, -125, -56], "600 K": [-600, -405, -233, -106], "900 K": [-689, -492, -303, -146]}, "seebeck_coefficient_with_scattering_by_density_of_states_microvolt_per_K": {"300 K": [-383, -194, -45, -29], "600 K": [-487, -292, -119, -52], "900 K": [-564, -367, -184, -76]}, "conductivity_over_relaxation_time_1e18_per_ohm_m_s": {"300 K": [0.039, 0.39, 3.7, 34], "600 K": [0.037, 0.37, 3.6, 33], "900 K": [0.035, 0.35, 3.5, 33]}, "fermi_level_above_the_conduction_band_bottom_eV": {"300 K": [-0.07, 0.0, 0.1, 0.28], "600 K": [-0.21, -0.08, 0.06, 0.27], "900 K": [-0.38, -0.2, -0.01, 0.24]}, "conductivity_mass_in_electron_masses": {"300 K": [0.72, 0.72, 0.76, 0.83], "600 K": [0.77, 0.77, 0.78, 0.84], "900 K": [0.8, 0.81, 0.81, 0.86]}, "seebeck_mass_in_electron_masses": {"300 K": [0.73, 0.75, 1.0, 1.9], "600 K": [1.1, 1.2, 1.4, 1.9], "900 K": [1.5, 1.5, 1.6, 2.0]}, "highest_power_factor_over_relaxation_time_1e10_W_per_m_K2_s": {"300 K": 11, "600 K": 38, "900 K": 70}, "doping_at_that_power_factor_per_cm3": {"300 K": 6e+20, "600 K": 1e+21, "900 K": 1e+21}, "seebeck_coefficient_at_that_power_factor_microvolt_per_K": {"300 K": -75, "600 K": -106, "900 K": -146}, "with_a_coefficient_of_at_least_100_microvolt_per_K": {"highest_power_factor_over_relaxation_time_1e10_W_per_m_K2_s": {"300 K": 9.6}, "doping_at_that_power_factor_per_cm3": {"300 K": 3e+20}, "seebeck_coefficient_at_that_power_factor_microvolt_per_K": {"300 K": -101}}, "gap_of_these_bands_eV": 3.92}, "structure": {"cell": {"a": 10.775}, "sites": [["Ba", "24d", 0, 0.25, 0.25], ["Zr", "4a", 0, 0, 0], ["O", "8c", 0.25, 0.25, 0.25], ["O", "24e", 0.2005, 0, 0]], "relaxed_in": "r²SCAN", "starting_structure": "a calculated one from the Materials Project"}, "ground_state": {"method": "r²SCAN", "program": "dft", "energy_above_hull_meV_per_atom": 57, "magnetic_order": "none"}, "notes_on_the_results": {"notes": ["The bands are r²SCAN's, corrected by a fit to HSE06's own levels at 33 k-points. Near the edges the fit misses a point that is left out of it by about 4 meV, on average.", "The bands have a gap of 3.92 eV, against a gap of 2.95 eV in r²SCAN with spin–orbit coupling.", "Within 0.3 eV of their bottom, the conduction bands have minima at Γ (one valley) and at Γ (one valley, shared by 3 bands, 0.13 eV higher).", "The highest power factor is sought among the dopings of 10¹⁷ to 10²¹ per cm³ that give the coefficient the carriers' own sign, and leave the Fermi level within 0.5 eV of the gap. At 600 and 900 K it is still rising at one of those limits. At 300 K its coefficient is under 100 μV/K in size, so the carriers' own conduction of heat would leave a poor thermoelectric."]}, "run_times": {"this_property": ["r²SCAN+SOC single point with band energies, 2 runs (15 atoms, 3×3×3 k-mesh): 7 s (bands at 10 k-points) and 27 s (bands at 49 k-points) on 16 vCPUs (AMD EPYC).", "r²SCAN+SOC single point with band energies, 2 runs (15 atoms, 3×3×3 k-mesh): 14 s (bands at 2 k-points) and 18 s (bands at 3 k-points) on 4 vCPUs (AMD EPYC).", "Gaussian-process model of a hybrid's correction to the bands, 3 runs: 1 to 2 s each on 4 vCPUs (AMD EPYC), summing to 4 s.", "HSE06+SOC single point with band energies, 2 runs (15 atoms, 16 k-points, light settings): 86 s (bands at 12 k-points) and 93 s (bands at 18 k-points) on 16 vCPUs (AMD EPYC).", "BoltzTraP2, band interpolation and Boltzmann transport (15 atoms, 17 bands, 37 irreducible k-points): 5 s on 4 vCPUs (AMD EPYC).", "BoltzTraP2, band interpolation and search for valleys (15 atoms, 17 bands, 37 irreducible k-points): 2 s on 4 vCPUs (AMD EPYC).", "Together these used 60 vCPU-minutes."]}}